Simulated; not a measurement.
{"formula": "Ca3Ir", "space_group": "Cmcm", "property": "electric field gradients and quadrupole couplings", "method": {"name": "r²SCAN+rVV10", "program": "dft", "known_error": "These runs use's own PAW data, which differ from the ground state's."}, "notes": ["The gradients are for atoms at rest. Vzz is the tensor's principal value of largest size. A coupling is the size of eQVzz/h, for the isotope's tabulated quadrupole moment Q (Stone, IAEA, INDC(NDS)-0833, 2021). A site's number counts its element's sites in the structure's order.", "Spin–orbit coupling is left out, which can move the gradients at and beside Ir. In our tests it moved some heavy elements' by next to nothing, and Bi's in Bi₂Se₃ by over half."], "caution": "Some of these results are doubtful; see the notes after them.", "structure": {"cell": {"a": 4.126, "b": 12.138, "c": 9.196}, "sites": [["Ca", "4c", 0, 0.0793, 0.25], ["Ca", "8f", 0, 0.3474, 0.0673], ["Ir", "4c", 0, 0.7455, 0.25]], "relaxed_in": "r²SCAN+rVV10", "starting_structure": "a calculated one from the Alexandria database"}, "values": {"sites": {"Ca1": {"Vzz_1e21_V_per_m2": 2.62, "asymmetry": 0.31, "isotope": "43Ca", "quadrupole_coupling_size_MHz": 2.59, "highest_NQR_line_MHz": 0.548}, "Ca2": {"Vzz_1e21_V_per_m2": 2.12, "asymmetry": 0.37, "isotope": "43Ca", "quadrupole_coupling_size_MHz": 2.09, "highest_NQR_line_MHz": 0.441}, "Ir": {"Vzz_1e21_V_per_m2": 6.16, "asymmetry": 0.23, "Vzz_axis": "along a", "isotope": "191Ir", "quadrupole_coupling_size_MHz": 122, "highest_NQR_line_MHz": 61.3}}}, "ground_state": {"method": "r²SCAN+rVV10", "program": "dft", "energy_above_hull_meV_per_atom": 19, "magnetic_order": null}, "notes_on_the_results": {"notes": ["By Löwdin's projections in the DFT code, Ir's d orbitals hold 8.41 electrons, and dxy + dx²−y² − (dxz + dyz)/2 − dz² is −0.03, with z along the axis of Vzz. These counts move charge from anions to cations, so they compare only between sites with like neighbours, and to about 0.03 electron. A positive imbalance makes Vzz more positive, but uneven p orbitals, which aren't counted, often outweigh it.", "The gradient at Ir is less sure than the known error says.", "At Ca1 and Ca2, a coarser mesh of k-points may change the gradient by up to a quarter, or by 0.04 × 10²¹ V/m² where it is small.", "The remaining notes are on the crystal's structure and ground state.", "The crystal lies 19 meV per atom above another structure of this formula, one from Alexandria in space group Pnma."]}, "run_times": {"this_property": ["r²SCAN+rVV10 single point with electric field gradients (8 atoms, 1,800 k-points): 57 s on 4 vCPUs (Intel Xeon).", "r²SCAN+rVV10 single point with electric field gradients on a coarser k-mesh as a check (8 atoms, 864 k-points): 91 s on 4 vCPUs (Intel Xeon).", "r²SCAN+rVV10 single point (8 atoms, 384 k-points): 31 s on 4 vCPUs (AMD EPYC).", "Together these used 12 vCPU-minutes."]}}